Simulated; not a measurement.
{"formula": "K2BaNpTe4", "space_group": "P2/m", "property": "relaxed structure and formation energy", "method": {"name": "r²SCAN+rVV10", "program": "dft", "known_error": "On compounds of Pa to Cm in our tests, with or without rVV10, it missed over 50 measured formation enthalpies by 0.07 to 0.08 eV per atom and 147 volumes by 2.2% on average. Its competing phases and elements may have used any of our builds."}, "notes": ["A learned potential took the relaxation's first steps, and DFT finished it. No distortion of lower symmetry was looked for, except any that an order of spins or orbitals brings, so the crystal may be unstable against one.", "The values with spin–orbit coupling rest on a further run, with no atom moved and the spins started along c. All the others leave it out. With Pa to Cm we haven't tested the coupling's effect on the formation energy against measurement, and it can differ much between functionals and between programs.", "In our tests the cohesive energies of Th to Cm missed by up to 1 eV per atom.", "A label such as K1 counts that element's sites, in the structure's order.", "The formation energy is relative to bcc K, bcc Ba, α-Np and trigonal Te.", "Our list of phases has no other structure of this formula, so none was compared.", "A partly filled 5f shell has several states in r²SCAN, and a calculation can end in one that is up to 0.1 eV per atom above the lowest, with another gap and another ranking of the magnetic orders.", "The moments on neptunium are the spins alone, without the orbital moment, which opposes the spin and is usually as large or larger. The real moments on neptunium, and their order, may be quite different, or they may vanish.", "Neptunium has no stable isotope, so this crystal is radioactive.", "Its gap is called direct or indirect in the zone of the magnetic cell, which is twice as large as the crystal's primitive cell and folds its bands.", "r²SCAN+rVV10 can choose the wrong magnetic order, or give one to a crystal that really has none."], "caution": "Some of these results are doubtful; see the notes after them.", "values": {"formation_energy_eV_per_atom": -1.434, "energy_above_hull_meV_per_atom": 65, "cohesive_energy_eV_per_atom": 3.81, "band_gap_eV": 0.45, "gap_is_direct": false, "least_direct_gap_eV": 0.61, "density_g_per_cm3": 5.09, "volume_Å3_per_atom": 39.3, "magnetic_order": "antiferromagnetic", "kind_of_order_is_decided_in_this_method": true, "net_moment_μB_per_formula_unit": 0.0, "formation_energy_with_spin_orbit_eV_per_atom": -1.44, "band_gap_with_spin_orbit_eV": 0.46, "dimensions_of_bonding": 3, "is_polar": false, "nearest_neighbours_Å": {"Np–Te": 3.04, "Ba–Te": 3.41, "K–Te": 3.43}, "neighbours": {"K1": "6 Te (4 at 3.68 and 2 at 3.76 Å) [KTe₆ octahedron, angles 79 to 101°]", "K2": "6 Te at 3.43 Å [KTe₆ octahedron, angles 80 to 100°]", "Ba": "6 Te (4 at 3.41 and 2 at 3.42 Å) [BaTe₆ octahedron, angles 80 to 100°]", "Np": "6 Te (2 at 3.04 and 4 at 3.15 Å) [NpTe₆ octahedron, angles 84 to 96°]", "Te1": "1 Np at 3.04 Å, 2 Ba at 3.41 Å and 3 K (2 at 3.43 and 1 at 3.76 Å)", "Te2": "2 Np at 3.15 Å, 1 Ba at 3.42 Å and 3 K (1 at 3.43 and 2 at 3.68 Å)"}, "lowest_mixture_of_other_formulas": [{"formula": "KNpTe2", "space_group": "R-3m", "share_of_atoms": 0.5, "formation_energy_eV_per_atom": -1.435, "structure_is_from": "Alexandria"}, {"formula": "BaTe", "space_group": "Fm-3m", "share_of_atoms": 0.25, "formation_energy_eV_per_atom": -2.114, "structure_is_from": "the Materials Project"}, {"formula": "K2Te2", "space_group": "Pbam", "share_of_atoms": 0.25, "formation_energy_eV_per_atom": -1.014, "structure_is_by_analogy": true}], "energy_above_that_mixture_meV_per_atom": 65}, "structure": {"cell": {"a": 8.407, "b": 4.682, "c": 8.406, "beta": 108.12}, "sites": [["K", "1a", 0, 0, 0], ["K", "1e", 0.5, 0.5, 0], ["Ba", "1f", 0, 0.5, 0.5], ["Np", "1g", 0.5, 0, 0.5], ["Te", "2m", 0.2749, 0, 0.722], ["Te", "2n", 0.2866, 0.5, 0.2876]], "relaxed_in": "r²SCAN+rVV10", "before_relaxation": {"source": "a calculated one from the Alexandria database", "space_group": "P2/m", "cell": {"a": 8.398, "b": 4.749, "c": 8.619, "beta": 108.35}, "sites": [["K", "1a", 0, 0, 0], ["K", "1e", 0.5, 0.5, 0], ["Ba", "1f", 0, 0.5, 0.5], ["Np", "1g", 0.5, 0, 0.5], ["Te", "2m", 0.2767, 0, 0.7197], ["Te", "2n", 0.2917, 0.5, 0.2924]]}}, "notes_on_the_results": {"notes": ["The hull is built from a list of measured and predicted phases of these elements, in the same method. Most of those were relaxed by a learned potential and then loosely by DFT, which in a few left the potential's cell as it was. Where a further search of such a phase's structure and magnetic order ended lower and lowers the hull, that result counts.", "Through its 6 Te, Ba shares edges with 2 Ba and 4 Np. Through its 6 Te, Np shares edges with 4 Ba and 2 Np. That count leaves out K.", "Spin–orbit coupling changes the gap by at most a third, and on average narrows the direct gaps by under a third of the least one, so the bands are taken not to be inverted by it.", "In r²SCAN+rVV10, a gap as narrow as this crystal's is often half the real one, or less."]}, "run_times": {"relaxation_and_ground_state": ["The learned potential PET-OMat, first guess at the structure, which DFT may not use (8 atoms): 7 s on 4 vCPUs (AMD EPYC).", "r²SCAN+rVV10 single point, 8 runs (8 atoms, spin-polarised): from 45 s (36 k-points, light settings) to 2.8 min (48 k-points, light settings) on 4 vCPUs (Intel Xeon), summing to 10 min.", "r²SCAN+rVV10 single point, 9 runs (spin-polarised): from 29 s (16 atoms, 24 k-points, light settings) to 1.7 min (32 atoms, 12 k-points, light settings) on 16 vCPUs (Intel Xeon), summing to 7.2 min.", "r²SCAN+rVV10 relaxation, 4 runs (spin-polarised): from 1.7 min (8 atoms, 120 k-points, 3 steps) to 4.6 min (16 atoms, 70 k-points, 2 steps) on 16 vCPUs (Intel Xeon), summing to 11 min.", "r²SCAN+rVV10 single point with band energies, 3 runs (16 atoms, spin-polarised): from 2.2 min (18 k-points, bands at 11 k-points) to 5.7 min (70 k-points, bands at 100 k-points) on 16 vCPUs (Intel Xeon), summing to 12 min.", "r²SCAN+rVV10+SOC single point with band energies, 2 runs (16 atoms, 18 k-points): 15 min (bands at 11 k-points) and 54 min (with a search for the band edges over many further k-points) on 16 vCPUs (Intel Xeon).", "Together these used 27 vCPU-hours."]}}